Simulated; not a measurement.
{"formula": "GeVSe4", "space_group": "P2/m", "property": "Bader charges", "method": {"name": "r²SCAN+rVV10, with Bader's analysis of the density", "program": "our DFT code", "known_error": "In our tests on over 100 crystals, our DFT code's and VASP's mean charges of an element differed by 0.01 e in the median, and by about 0.3 e at most, in perchlorates, where our DFT code's match a calculation with all the electrons."}, "notes": ["Sites are numbered by element in the order of the structure's list, and are given only where an element's atoms differ by 0.05 e or more.", "A Bader charge is not an oxidation state: in a salt it's usually smaller, and in an alloy it also counts how the atoms share the space.", "Our own script averages the atoms' charges, and gives any maximum of the density on a bond between two like atoms of a non-metal or metalloid to those atoms.", "Electrons between the atoms, as in an electride, count as an atom's unless the density has a maximum there.", "The remaining notes are on the crystal's structure and ground state.", "Without a U, r²SCAN+rVV10 can turn an insulating sulfide or selenide with moments into a metal, as r²SCAN did GaV₄S₈ in our tests, though most such metals had no gap in HSE06 either.", "r²SCAN+rVV10 can give a metal moments that are too large, or that the real one lacks, and can choose the wrong order."], "values": {"mean_charges_e": {"Ge": 0.98, "V": 1.43, "Se": -0.6}, "charges_of_unlike_sites_e": {"Se1": -0.64, "Se2": -0.56}, "mean_basin_volumes_Å3": {"Ge": 13.1, "V": 9.9, "Se": 27.5}}, "structure": {"cell": {"a": 6.382, "b": 3.404, "c": 6.493, "beta": 109.28}, "sites": [["Ge", "1a", 0, 0, 0], ["V", "1e", 0.5, 0.5, 0], ["Se", "2m", 0.2511, 0, 0.7576], ["Se", "2n", 0.2631, 0.5, 0.2434]], "relaxed_in": "r²SCAN+rVV10", "starting_structure": "a calculated one from the Alexandria database"}, "ground_state": {"method": "r²SCAN+rVV10", "program": "our DFT code", "energy_above_hull_meV_per_atom": 96, "magnetic_order": "antiferromagnetic"}, "run_times": {"this_property": ["Our DFT code, r²SCAN+rVV10 single point with Bader charges (12 atoms, 360 k-points, spin-polarised): 85 s on 16 vCPUs (Intel Xeon)."]}}